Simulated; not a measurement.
{"material": "amorphous SiO₂/largely crystalline HfO₂ with an oxide layer of 50% Nb and 50% Zr", "family": "dipole layers between amorphous silica and largely crystalline hafnia", "design": {"dopant": "Nb", "codopant": "Zr", "share": 50}, "added_cations_1e14_per_cm2": {"Nb": 3.63, "Zr": 3.63}, "method": "Learned potentials made this structure. NEP89 quenched the two films, and PET-MAD relaxed them, and then, with every mass set to 25 u, melted the middle of the stack at 5000 K, held it at 3200 K for 4.5 ps, cooled it to 1400 K in 9 ps and then to 100 K, and relaxed it. r²SCAN at 500 eV (PAW, Γ point, dipole correction) then relaxed it for up to 12 steps, towards 0.12 eV/Å. Atoms tagged 0 stayed where the potentials put them, and those tagged 2 moved as one body. The undoped stacks' and crystalline oxides' values were calculated beforehand in the DFT code, with the same PAW files. A threshold shift is the vacuum step of a blank, which is the same stack with a layer of HfO₂, less this stack's.", "check_against_measurements": "This method missed its check: for six elements, differences between mean shifts were 0.32 V off, where 0.25 was allowed and predicting no change gives 0.44. That supports a large change's direction, and not its size. The other quantities are unchecked. No measured shift was compared for Nb. No measured shift was compared for Zr.", "limits": "There is no silicon channel, gate metal or fixed charge, and the layer was put at the interface by hand. The potentials have no explicit long-range electrostatics. PET-MAD's energies favour large dipoles more than r²SCAN's do, so it probably exaggerates differences between layers. The slab's free faces can set its gap. The melt's height is fixed by an assumed volume for each oxide, which the added thickness mostly repeats.", "note": "This is one small glass. Its step scatters from glass to glass by 0.6 to 1.2 V, depending on the layer, so only the mean of many is a prediction. A state's shares are as the DFT code divides it among the atoms, and another division would give other shares.", "zero_of_the_shifts": "The blank only adds HfO₂ to HfO₂, which should shift nothing, yet its vacuum step lies 0.26 ± 0.05 V from that of the stack with no layer, for an unknown cause. So the zero of these shifts is unsure by about that much, and those from the blank were mostly more negative than the measured ones. This layer's mean shift is negative from the blank and positive from the stack with no layer, so the calculation doesn't show which way it moves a threshold.", "threshold_shift_of_all_cells_V": {"mean": -0.132, "standard_error": 0.067, "cells": 126, "mean_from_the_stack_with_no_layer": 0.133}, "r2SCAN": {"vacuum_step_hafnia_less_silica_eV": -0.689, "slab_gap_eV": 2.325, "highest_filled_state_shares": {"O": 0.95, "Si": 0.02, "Hf": 0.03, "Zr": 0.01, "Nb": 0.0}, "lowest_empty_state_shares": {"O": 0.33, "Si": 0.02, "Hf": 0.0, "Zr": 0.0, "Nb": 0.65}, "threshold_shift_V": -0.87, "largest_force_left_eV_per_angstrom": 0.11, "dopants": {"Nb": {"effective_coordination_number": 4.27, "oxygen_bond_angstrom": 1.886, "share_of_its_oxygens_on_Si": 0.29, "share_of_its_oxygens_on_Hf": 0.47}, "Zr": {"effective_coordination_number": 4.49, "oxygen_bond_angstrom": 2.032, "share_of_its_oxygens_on_Si": 0.76, "share_of_its_oxygens_on_Hf": 0.12}}, "Si_O_Si_bridges": 39, "oxygens_on_one_Si": 18, "O_O_bonds": 0}, "structure_from_the_learned_potentials": {"cell_angstrom": [10.5, 10.5, 30.0], "elements": "O O Si O O O O Si Si O O Si O O O Si O O Si Si Si O O Si O O O Si O O Si Si O O O O O Si Si O O O Si Si O O Si O O Si O O O O O O O O O Si O Si Si O O O O Si Si O O Si O Hf O Hf O Hf Hf O O Hf Hf O O O O Hf O O O O O O O Hf O Hf O Hf O Hf O O Hf O O Hf O O O Hf O Hf O O O O O Hf O O O Hf O O O O Hf Hf O Hf Hf Hf O O O Hf O O O O O Hf O O O O O O O O Zr O O O O Nb Zr Zr Zr O Nb O Nb O Nb O O O", "tags": "01110100010100111001001000001100110001001010111011101010000110101111011111221112112122221122211211111212211122222222111112111212122112122221122211111111111111111111111111", "positions_angstrom": [[2.293, 9.936, 7.426], [7.508, 0.598, 10.499], [5.535, 7.566, 11.689], [0.587, 5.36, 12.138], [10.026, 10.475, 7.631], [9.353, 9.087, 10.786], [7.614, 9.796, 6.322], [3.198, 8.731, 6.831], [0.568, 2.601, 8.899], [4.828, 9.335, 14.743], [9.346, 1.275, 5.534], [4.636, 0.959, 12.07], [1.461, 1.271, 8.907], [9.196, 4.045, 5.666], [9.906, 0.397, 17.85], [5.172, 5.508, 9.536], [6.888, 8.354, 11.335], [6.15, 9.936, 8.478], [1.002, 10.329, 8.325], [9.966, 10.445, 16.322], [3.392, 6.002, 7.708], [3.493, 7.612, 7.984], [6.164, 6.471, 12.757], [0.441, 7.893, 6.031], [5.853, 1.203, 6.516], [0.282, 7.858, 7.673], [1.754, 5.787, 7.774], [6.083, 5.442, 6.973], [8.637, 4.593, 13.286], [4.932, 0.19, 10.68], [0.398, 6.431, 8.483], [9.341, 2.633, 6.455], [5.587, 4.408, 10.656], [3.126, 4.766, 11.611], [2.081, 8.043, 5.759], [0.166, 2.857, 7.357], [4.703, 9.292, 6.35], [1.556, 4.216, 11.471], [6.062, 10.117, 6.861], [10.09, 9.16, 5.45], [5.323, 4.039, 13.24], [6.029, 2.026, 8.977], [0.131, 6.787, 12.834], [9.2, 10.286, 6.226], [1.12, 9.387, 9.649], [1.216, 3.828, 9.872], [3.706, 9.245, 13.595], [9.614, 5.577, 7.887], [9.543, 2.036, 13.116], [4.507, 3.929, 11.802], [9.814, 2.132, 9.884], [6.267, 6.156, 8.416], [4.354, 8.385, 12.396], [4.55, 5.86, 6.506], [4.106, 2.4, 11.624], [10.116, 6.56, 5.519], [7.469, 5.895, 6.2], [5.995, 3.833, 6.977], [8.076, 2.392, 7.434], [6.161, 0.543, 9.665], [3.372, 0.266, 12.947], [9.087, 5.544, 6.311], [9.228, 3.286, 14.128], [3.85, 4.76, 8.677], [0.955, 7.987, 12.054], [1.52, 2.926, 12.446], [4.858, 6.833, 10.428], [0.354, 8.4, 10.621], [6.465, 2.39, 7.459], [4.629, 2.127, 18.844], [0.246, 6.88, 9.987], [8.33, 8.649, 12.045], [6.357, 4.582, 20.864], [8.104, 0.632, 20.393], [4.624, 0.502, 22.541], [8.116, 1.764, 24.12], [2.348, 8.76, 14.248], [1.019, 6.072, 20.264], [6.303, 3.292, 19.236], [6.362, 2.915, 24.548], [9.441, 5.021, 16.731], [6.335, 8.502, 19.188], [9.862, 4.35, 23.017], [1.065, 2.336, 19.097], [4.624, 5.752, 22.535], [9.869, 0.473, 24.494], [1.113, 0.507, 22.536], [4.618, 7.011, 24.117], [6.362, 1.813, 20.703], [8.517, 0.055, 15.626], [9.872, 8.165, 24.546], [8.12, 8.48, 22.733], [4.621, 8.479, 22.728], [6.293, 9.817, 20.848], [9.907, 4.652, 20.902], [4.617, 1.764, 24.12], [6.4, 7.125, 20.705], [4.549, 5.992, 20.42], [1.416, 10.005, 18.999], [9.777, 3.215, 19.431], [6.955, 5.863, 15.362], [1.114, 1.764, 24.118], [9.736, 7.195, 20.208], [1.113, 3.231, 22.727], [1.116, 7.015, 24.113], [3.031, 9.812, 20.88], [4.698, 9.955, 18.731], [2.953, 3.278, 19.129], [6.373, 0.474, 24.491], [4.616, 3.226, 22.725], [2.866, 5.722, 24.479], [9.869, 9.602, 23.02], [8.112, 5.757, 22.536], [2.865, 4.345, 23.014], [8.114, 3.23, 22.729], [1.108, 5.755, 22.533], [5.709, 0.859, 16.134], [2.695, 4.601, 20.742], [8.207, 4.596, 19.041], [10.14, 8.994, 18.879], [2.752, 7.11, 20.633], [2.866, 8.162, 24.545], [3.086, 8.842, 16.934], [4.644, 0.732, 20.423], [1.956, 5.963, 16.293], [6.367, 5.722, 24.493], [9.984, 9.885, 20.786], [6.366, 8.164, 24.55], [2.904, 8.577, 19.172], [6.372, 9.597, 23.022], [8.124, 0.506, 22.538], [1.156, 0.83, 20.48], [8.094, 6.04, 20.456], [6.365, 4.349, 23.019], [8.086, 2.127, 18.963], [9.864, 2.916, 24.546], [2.866, 0.473, 24.487], [8.118, 7.012, 24.121], [2.865, 2.914, 24.545], [6.577, 4.002, 17.269], [9.03, 7.257, 12.587], [1.119, 8.482, 22.723], [9.863, 5.723, 24.489], [2.87, 9.598, 23.02], [0.082, 3.51, 15.006], [0.751, 4.778, 18.612], [8.268, 9.977, 12.942], [0.549, 0.222, 12.028], [7.552, 6.881, 18.408], [10.36, 8.818, 16.612], [2.942, 1.877, 20.675], [2.309, 3.36, 17.045], [9.253, 0.901, 11.324], [8.104, 9.507, 19.085], [4.57, 4.618, 18.99], [0.572, 0.542, 15.272], [4.587, 7.392, 18.943], [6.855, 5.076, 13.734], [7.08, 0.929, 14.668], [1.482, 7.893, 15.812], [1.135, 1.266, 13.454], [5.885, 1.037, 13.054], [7.706, 5.417, 17.192], [0.414, 6.857, 14.399], [4.871, 9.731, 16.652], [9.804, 1.852, 20.859], [0.961, 4.49, 16.62], [6.216, 8.654, 17.04], [7.77, 2.876, 14.795], [1.195, 7.512, 18.657]]}, "structure_after_r2SCAN": {"cell_angstrom": [10.5, 10.5, 30.0], "elements": "O O Si O O O O Si Si O O Si O O O Si O O Si Si Si O O Si O O O Si O O Si Si O O O O O Si Si O O O Si Si O O Si O O Si O O O O O O O O O Si O Si Si O O O O Si Si O O Si O Hf O Hf O Hf Hf O O Hf Hf O O O O Hf O O O O O O O Hf O Hf O Hf O Hf O O Hf O O Hf O O O Hf O Hf O O O O O Hf O O O Hf O O O O Hf Hf O Hf Hf Hf O O O Hf O O O O O Hf O O O O O O O O Zr O O O O Nb Zr Zr Zr O Nb O Nb O Nb O O O", "tags": "01110100010100111001001000001100110001001010111011101010000110101111011111221112112122221122211211111212211122222222111112111212122112122221122211111111111111111111111111", "positions_angstrom": [[2.293, 9.936, 7.426], [7.448, 0.568, 10.538], [5.374, 7.559, 11.626], [0.478, 5.277, 12.081], [10.026, 10.475, 7.631], [9.234, 9.019, 10.783], [7.614, 9.796, 6.322], [3.198, 8.731, 6.831], [0.568, 2.601, 8.899], [4.73, 9.047, 14.54], [9.346, 1.275, 5.534], [4.542, 0.896, 12.074], [1.461, 1.271, 8.907], [9.196, 4.045, 5.666], [9.954, 0.147, 17.895], [5.167, 5.469, 9.523], [6.739, 8.344, 11.291], [6.15, 9.936, 8.478], [1.002, 10.329, 8.325], [10.016, 10.261, 16.338], [3.392, 6.002, 7.708], [3.493, 7.612, 7.984], [5.967, 6.51, 12.744], [0.441, 7.893, 6.031], [5.853, 1.203, 6.516], [0.282, 7.858, 7.673], [1.754, 5.787, 7.774], [6.083, 5.442, 6.973], [8.534, 4.448, 13.252], [4.86, 0.175, 10.651], [0.398, 6.431, 8.483], [9.341, 2.633, 6.455], [5.55, 4.369, 10.656], [3.056, 4.722, 11.605], [2.081, 8.043, 5.759], [0.166, 2.857, 7.357], [4.703, 9.292, 6.35], [1.493, 4.161, 11.448], [6.062, 10.117, 6.861], [10.09, 9.16, 5.45], [5.252, 3.987, 13.203], [6.029, 2.026, 8.977], [-0.033, 6.676, 12.793], [9.2, 10.286, 6.226], [1.011, 9.402, 9.67], [1.184, 3.839, 9.832], [3.523, 9.115, 13.484], [9.614, 5.577, 7.887], [9.418, 1.914, 12.942], [4.432, 3.874, 11.773], [9.793, 2.107, 9.829], [6.267, 6.156, 8.416], [4.098, 8.348, 12.183], [4.55, 5.86, 6.506], [4.034, 2.346, 11.607], [10.116, 6.56, 5.519], [7.469, 5.895, 6.2], [5.995, 3.833, 6.977], [8.076, 2.392, 7.434], [6.114, 0.538, 9.676], [3.264, 0.189, 12.929], [9.087, 5.544, 6.311], [9.13, 3.108, 14.023], [3.85, 4.76, 8.677], [0.786, 7.918, 12.08], [1.451, 2.821, 12.332], [4.771, 6.785, 10.36], [0.262, 8.383, 10.638], [6.465, 2.39, 7.459], [4.635, 1.617, 18.574], [0.216, 6.876, 9.976], [8.184, 8.558, 12.019], [6.381, 4.093, 20.586], [8.105, 0.142, 20.105], [4.641, -0.012, 22.266], [8.133, 1.25, 23.845], [2.207, 8.579, 14.181], [1.035, 5.545, 20.007], [6.291, 2.788, 18.979], [6.379, 2.401, 24.274], [9.428, 4.532, 16.424], [6.364, 8.002, 18.921], [9.879, 3.835, 22.742], [1.108, 1.92, 18.868], [4.64, 5.237, 22.26], [9.886, -0.041, 24.219], [1.13, -0.007, 22.261], [4.635, 6.497, 23.842], [6.361, 1.321, 20.458], [8.58, -0.103, 15.639], [9.889, 7.65, 24.272], [8.136, 7.966, 22.458], [4.638, 7.964, 22.453], [6.331, 9.316, 20.574], [9.93, 4.131, 20.611], [4.634, 1.25, 23.845], [6.43, 6.63, 20.443], [4.572, 5.502, 20.156], [1.423, 9.479, 18.809], [9.762, 2.684, 19.11], [6.829, 5.634, 15.281], [1.131, 1.25, 23.844], [9.78, 6.704, 19.971], [1.13, 2.717, 22.452], [1.132, 6.5, 23.838], [3.095, 9.284, 20.62], [4.732, 9.458, 18.498], [2.986, 2.775, 18.867], [6.39, -0.041, 24.216], [4.633, 2.711, 22.45], [2.882, 5.208, 24.204], [9.886, 9.087, 22.745], [8.129, 5.243, 22.261], [2.882, 3.83, 22.74], [8.13, 2.716, 22.454], [1.124, 5.241, 22.258], [5.78, 0.444, 16.008], [2.693, 4.093, 20.468], [8.23, 4.114, 18.772], [10.144, 8.469, 18.708], [2.75, 6.596, 20.337], [2.883, 7.648, 24.27], [3.109, 8.427, 16.747], [4.651, 0.227, 20.176], [1.97, 5.586, 15.97], [6.384, 5.208, 24.218], [9.969, 9.4, 20.556], [6.383, 7.649, 24.275], [2.931, 8.082, 18.914], [6.389, 9.083, 22.748], [8.141, -0.008, 22.263], [1.131, 0.371, 20.209], [8.117, 5.539, 20.201], [6.382, 3.834, 22.744], [8.027, 1.654, 18.686], [9.881, 2.401, 24.272], [2.883, -0.042, 24.212], [8.135, 6.497, 23.846], [2.882, 2.399, 24.27], [6.547, 3.558, 17.034], [8.854, 7.124, 12.507], [1.135, 7.967, 22.448], [9.88, 5.209, 24.214], [2.886, 9.083, 22.745], [0.121, 3.158, 14.723], [0.718, 4.344, 18.312], [8.13, 9.822, 12.995], [0.474, 0.103, 12.068], [7.609, 6.408, 18.17], [10.376, 8.615, 16.525], [2.948, 1.366, 20.41], [2.332, 2.948, 16.762], [9.266, 0.82, 11.212], [8.128, 9.018, 18.791], [4.569, 4.127, 18.738], [0.601, 0.416, 15.298], [4.621, 6.895, 18.687], [6.754, 5.068, 13.587], [7.152, 0.641, 14.542], [1.452, 7.576, 15.747], [1.031, 1.233, 13.475], [5.782, 0.96, 13.057], [7.712, 4.932, 16.965], [0.211, 6.69, 14.359], [4.917, 9.33, 16.448], [9.783, 1.374, 20.569], [1.004, 4.112, 16.372], [6.238, 8.197, 16.757], [7.788, 2.591, 14.768], [1.204, 7.021, 18.308]]}, "run_times": ["melt and quench of 2 cells with the learned potential PET-MAD, 64 runs (170 atoms): 2,002 to 7,638 s each on 4 vCPUs (AMD EPYC, Intel Xeon).", "r²SCAN relaxation, 128 runs (170 atoms): 120 to 1,322 s each on 16 vCPUs (AMD EPYC, Intel Xeon).", "HSE06 single point, 4 runs (170 atoms): 693 to 792 s each on 16 vCPUs (AMD EPYC)."]}